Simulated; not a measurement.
{"formula": "Pd5AuP2", "space_group": "Immm", "property": "Bader charges", "method": {"name": "r²SCAN, with Bader's analysis of the density", "program": "our DFT code", "known_error": "In our tests on over 100 crystals, our DFT code's and VASP's mean charges of an element differed by 0.01 e in the median, and by about 0.3 e at most, in perchlorates, where our DFT code's match a calculation with all the electrons."}, "notes": ["Sites are numbered by element in the order of the structure's list, and are given only where an element's atoms differ by 0.05 e or more.", "A Bader charge is not an oxidation state: in a salt it's usually smaller, and in an alloy it also counts how the atoms share the space.", "Our own script averages the atoms' charges, and gives any maximum of the density on a bond between two like atoms of a non-metal or metalloid to those atoms.", "Electrons between the atoms, as in an electride, count as an atom's unless the density has a maximum there.", "The values leave out spin–orbit coupling."], "structure": {"cell": {"a": 3.556, "b": 6.138, "c": 11.413}, "sites": [["Pd", "2a", 0, 0, 0], ["Pd", "8l", 0, 0.251, 0.3535], ["Au", "2d", 0.5, 0, 0.5], ["P", "4i", 0, 0, 0.2021]], "relaxed_in": "r²SCAN", "starting_structure": "a calculated one from the Alexandria database"}, "values": {"mean_charges_e": {"Pd": 0.02, "Au": -0.26, "P": 0.08}, "charges_of_unlike_sites_e": {"Pd1": -0.08, "Pd2": 0.04}, "mean_basin_volumes_Å3": {"Pd": 15.7, "Au": 20.8, "P": 12.7}}, "ground_state": {"method": "r²SCAN", "program": "our DFT code", "energy_above_hull_meV_per_atom": 35, "magnetic_order": "none"}, "run_times": {"this_property": ["Our DFT code, r²SCAN single point with Bader charges (8 atoms, 768 k-points): 33 s on 4 vCPUs (AMD EPYC)."]}}